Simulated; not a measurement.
{"formula": "CaMgAuZn", "space_group": "F-43m", "property": "plasma frequency and Fermi velocity", "method": {"name": "r²SCAN", "program": "The DFT code and BoltzTraP2 26.3.1", "known_error": "In our tests on 28 metals, its plasma frequencies missed the measured ones by 13% in the median and were mostly too high, most of all in the magnets Fe and FeSn, at 1.7 and 2.6 times the measured."}, "notes": ["BoltzTraP2 interpolated the bands from 220 irreducible k-points. The sums over the Fermi surface are at 300 K, without spin–orbit coupling. The plasma frequency is Drude's, unscreened. All electrons are taken to have one mean free path λ, which isn't calculated. Correlations that make electrons heavier are left out."], "structure": {"cell": {"a": 6.905}, "sites": [["Ca", "4a", 0, 0, 0], ["Mg", "4b", 0.5, 0.5, 0.5], ["Au", "4c", 0.25, 0.25, 0.25], ["Zn", "4d", 0.75, 0.75, 0.75]], "relaxed_in": "r²SCAN", "starting_structure": "a calculated one from the Alexandria database"}, "values": {"plasma_frequency_eV": 6.99, "rms_fermi_velocity_1e5_m_per_s": 8.97, "resistivity_times_mean_free_path_1e-16_ohm_m2": 9.49}, "ground_state": {"method": "r²SCAN", "program": "dft", "energy_above_hull_meV_per_atom": 125, "magnetic_order": "none"}, "notes_on_the_results": {"notes": ["On their own k-mesh, these sums have 0.48 states per eV and atom at the Fermi level."]}, "run_times": {"this_property": ["r²SCAN single point with band energies, 5 runs (4 atoms, 8×8×8 k-mesh): from 7 s (bands at 45 k-points) to 15 s (bands at 320 k-points) on 4 vCPUs (AMD EPYC), summing to 55 s.", "BoltzTraP2, band interpolation and Boltzmann transport, 3 runs (4 atoms, 4 bands): from 11 s (45 irreducible k-points) to 16 s (104 irreducible k-points) on 4 vCPUs (Intel Xeon), summing to 40 s.", "Together these used 6.3 vCPU-minutes."]}}